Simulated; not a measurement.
{"material": "amorphous SiO₂/largely crystalline HfO₂ with an oxide layer of 50% Nb and 50% W", "family": "dipole layers between amorphous silica and largely crystalline hafnia", "design": {"dopant": "W", "codopant": "Nb", "share": 50}, "added_cations_1e14_per_cm2": {"Nb": 3.63, "W": 3.63}, "method": "Learned potentials made this structure. NEP89 quenched the two films, and PET-MAD relaxed them, and then, with every mass set to 25 u, melted the middle of the stack at 5000 K, held it at 3200 K for 4.5 ps, cooled it to 1400 K in 9 ps and then to 100 K, and relaxed it. r²SCAN at 500 eV (PAW, Γ point, dipole correction) then relaxed it for up to 12 steps, towards 0.12 eV/Å. Atoms tagged 0 stayed where the potentials put them, and those tagged 2 moved as one body. The undoped stacks' and crystalline oxides' values were calculated beforehand in the DFT code, with the same PAW files. A threshold shift is the vacuum step of a blank, which is the same stack with a layer of HfO₂, less this stack's.", "check_against_measurements": "This method missed its check: for six elements, differences between mean shifts were 0.32 V off, where 0.25 was allowed and predicting no change gives 0.44. That supports a large change's direction, and not its size. The other quantities are unchecked. No measured shift was compared for Nb. No measured shift was compared for W.", "limits": "There is no silicon channel, gate metal or fixed charge, and the layer was put at the interface by hand. The potentials have no explicit long-range electrostatics. PET-MAD's energies favour large dipoles more than r²SCAN's do, so it probably exaggerates differences between layers. The slab's free faces can set its gap. The melt's height is fixed by an assumed volume for each oxide, which the added thickness mostly repeats.", "note": "This is one small glass. Its step scatters from glass to glass by 0.6 to 1.2 V, depending on the layer, so only the mean of many is a prediction. A state's shares are as the DFT code divides it among the atoms, and another division would give other shares.", "zero_of_the_shifts": "The blank only adds HfO₂ to HfO₂, which should shift nothing, yet its vacuum step lies 0.26 ± 0.05 V from that of the stack with no layer, for an unknown cause. So the zero of these shifts is unsure by about that much, and those from the blank were mostly more negative than the measured ones. This layer's mean shift is negative from the blank and positive from the stack with no layer, so the calculation doesn't show which way it moves a threshold.", "threshold_shift_of_all_cells_V": {"mean": -0.251, "standard_error": 0.067, "cells": 125, "mean_from_the_stack_with_no_layer": 0.015}, "r2SCAN": {"vacuum_step_hafnia_less_silica_eV": -1.415, "slab_gap_eV": 2.859, "highest_filled_state_shares": {"Si": 0.0, "O": 0.93, "Hf": 0.06, "W": 0.01, "Nb": 0.0}, "lowest_empty_state_shares": {"Si": 0.0, "O": 0.35, "Hf": 0.03, "W": 0.21, "Nb": 0.4}, "threshold_shift_V": -0.498, "largest_force_left_eV_per_angstrom": 0.086, "dopants": {"Nb": {"effective_coordination_number": 4.8, "oxygen_bond_angstrom": 1.924, "share_of_its_oxygens_on_Si": 0.15, "share_of_its_oxygens_on_Hf": 0.6}, "W": {"effective_coordination_number": 4.58, "oxygen_bond_angstrom": 1.842, "share_of_its_oxygens_on_Si": 0.15, "share_of_its_oxygens_on_Hf": 0.6}}, "Si_O_Si_bridges": 44, "oxygens_on_one_Si": 8, "O_O_bonds": 0}, "structure_from_the_learned_potentials": {"cell_angstrom": [10.5, 10.5, 30.0], "elements": "Si Si O O O O Si Si O Si Si Si O O Si O O O O O Si Si Si O Si Si O O Si Si O Si O O O O O Si Si O O O O O O O O O O O Si O Si O O O Si O O O Si O O O O O O O O Si Si O O O O O O O O Hf Hf O Hf Hf O O Hf O O Hf Hf O O O Hf O O O O O O O Hf O O Hf Hf Hf Hf O O Hf Hf O O O Hf Hf O O O O O O Hf O O Hf Hf O O O O Hf O O Hf O O O Hf O Hf O W O O O Nb Nb O O Nb W O O O O W O O O O O O O O O O O O O W Nb", "tags": "010100010111011111010101011000001110111100011011101101011010000110011010122222112222222112211212121211111112222112212221112122121212211111221111111111111111111111111111111111", "positions_angstrom": [[0.085, 1.847, 6.152], [0.917, 7.96, 9.025], [5.733, 1.923, 8.815], [1.188, 2.781, 11.0], [9.48, 2.924, 5.521], [9.494, 8.159, 6.092], [8.336, 3.964, 6.148], [9.952, 8.585, 11.441], [6.788, 7.422, 5.862], [2.793, 2.742, 11.114], [6.863, 1.828, 10.032], [2.936, 10.473, 12.528], [6.843, 3.628, 5.573], [2.505, 6.953, 11.517], [3.882, 7.763, 11.23], [3.175, 3.776, 12.35], [7.218, 0.438, 13.499], [8.887, 9.913, 15.192], [8.656, 5.58, 6.044], [3.73, 8.064, 14.96], [0.212, 9.227, 6.443], [0.008, 3.893, 11.058], [4.4, 2.756, 8.42], [9.079, 3.788, 11.846], [8.275, 7.118, 6.524], [8.847, 6.704, 9.426], [0.72, 8.755, 10.442], [4.267, 8.167, 5.081], [3.259, 9.254, 5.831], [3.869, 7.798, 8.199], [1.657, 8.867, 5.72], [5.261, 3.991, 5.834], [5.071, 3.369, 17.183], [8.073, 5.383, 9.91], [0.114, 7.69, 12.649], [4.216, 2.88, 5.209], [3.602, 9.271, 11.688], [7.496, 10.075, 12.162], [6.443, 7.024, 12.748], [3.582, 3.185, 9.762], [1.594, 2.156, 5.603], [10.28, 0.24, 5.956], [2.362, 7.375, 8.627], [4.515, 7.823, 9.705], [1.422, 10.21, 13.067], [8.092, 7.309, 8.144], [8.37, 1.698, 9.41], [3.166, 1.246, 11.549], [6.751, 3.256, 10.862], [3.715, 9.208, 7.402], [7.738, 4.513, 11.254], [8.807, 7.751, 10.654], [5.203, 6.975, 5.76], [7.163, 5.654, 12.251], [8.313, 3.641, 7.728], [6.962, 8.535, 12.39], [7.395, 10.494, 15.061], [0.012, 2.103, 7.754], [10.417, 6.675, 8.967], [4.516, 6.73, 7.2], [3.172, 1.799, 5.88], [5.078, 5.465, 5.134], [3.427, 1.845, 7.491], [0.578, 5.352, 11.426], [10.077, 3.828, 9.513], [3.462, 0.288, 5.324], [4.916, 3.97, 7.447], [3.923, 9.089, 17.354], [6.792, 0.463, 10.963], [9.313, 2.744, 8.622], [1.21, 6.494, 12.365], [0.502, 9.185, 8.062], [8.241, 8.023, 19.212], [4.413, 4.298, 23.106], [1.936, 2.543, 24.864], [4.745, 6.048, 24.918], [9.995, 2.541, 24.919], [1.936, 6.045, 24.865], [2.684, 7.928, 19.136], [4.666, 6.042, 19.406], [3.302, 9.545, 23.391], [7.185, 9.546, 24.863], [5.89, 7.794, 24.493], [0.639, 4.29, 24.494], [4.413, 0.796, 23.107], [1.885, 7.796, 22.905], [0.638, 7.792, 24.492], [2.078, 10.007, 15.908], [8.394, 0.453, 19.236], [0.641, 0.791, 24.494], [8.553, 9.544, 23.391], [5.975, 2.613, 20.949], [9.808, 3.526, 17.539], [9.665, 0.792, 23.106], [9.487, 6.246, 19.529], [7.135, 7.791, 22.906], [7.157, 1.324, 16.053], [1.936, 9.543, 24.864], [8.263, 6.214, 21.218], [7.187, 6.047, 24.865], [5.441, 7.878, 19.298], [0.017, 1.29, 18.156], [2.073, 4.224, 20.661], [10.371, 7.955, 20.446], [6.134, 4.855, 19.055], [6.836, 7.901, 20.833], [6.945, 4.362, 20.756], [3.302, 6.047, 23.391], [5.888, 0.794, 24.493], [4.744, 9.544, 24.918], [7.183, 2.543, 24.863], [1.977, 8.337, 17.187], [0.393, 9.941, 14.764], [9.996, 6.042, 24.916], [1.885, 4.294, 22.908], [0.138, 9.12, 18.133], [8.552, 2.541, 23.392], [8.552, 6.042, 23.391], [4.742, 2.548, 24.919], [8.246, 9.497, 21.269], [8.526, 2.27, 21.108], [0.261, 1.418, 15.43], [9.663, 4.29, 23.107], [3.035, 2.543, 21.284], [3.302, 2.546, 23.391], [7.135, 0.794, 22.907], [0.735, 5.711, 20.35], [5.887, 4.296, 24.494], [3.163, 4.452, 16.887], [7.132, 4.296, 22.908], [3.12, 6.038, 21.217], [1.885, 0.796, 22.906], [9.663, 7.793, 23.104], [4.199, 9.58, 19.406], [0.792, 3.123, 13.461], [5.759, 6.089, 21.159], [1.872, 0.948, 20.732], [3.123, 4.679, 18.971], [4.414, 7.796, 23.104], [9.995, 9.542, 24.918], [6.85, 0.87, 20.759], [4.761, 6.099, 17.196], [1.786, 7.593, 20.858], [5.659, 9.724, 20.941], [2.209, 3.936, 13.949], [4.614, 1.021, 16.488], [2.218, 6.382, 16.806], [2.803, 0.472, 19.132], [4.172, 10.004, 15.583], [0.126, 6.116, 15.828], [9.947, 6.299, 17.581], [3.002, 2.856, 15.107], [9.33, 2.472, 19.335], [6.041, 1.911, 17.442], [2.884, 9.475, 21.22], [9.301, 5.75, 14.801], [7.461, 2.54, 18.403], [5.625, 0.718, 18.834], [0.591, 2.446, 16.863], [1.559, 5.835, 13.82], [6.334, 6.81, 14.372], [3.86, 0.191, 13.849], [0.647, 2.744, 20.214], [0.545, 8.036, 15.569], [1.151, 4.287, 15.87], [0.138, 10.446, 20.574], [9.142, 9.887, 11.987], [3.86, 5.135, 14.905], [6.091, 9.558, 15.419], [8.817, 4.316, 19.692], [2.215, 2.707, 17.569], [4.943, 6.978, 12.153], [9.523, 9.466, 19.51], [4.766, 6.642, 15.412]]}, "structure_after_r2SCAN": {"cell_angstrom": [10.5, 10.5, 30.0], "elements": "Si Si O O O O Si Si O Si Si Si O O Si O O O O O Si Si Si O Si Si O O Si Si O Si O O O O O Si Si O O O O O O O O O O O Si O Si O O O Si O O O Si O O O O O O O O Si Si O O O O O O O O Hf Hf O Hf Hf O O Hf O O Hf Hf O O O Hf O O O O O O O Hf O O Hf Hf Hf Hf O O Hf Hf O O O Hf Hf O O O O O O Hf O O Hf Hf O O O O Hf O O Hf O O O Hf O Hf O W O O O Nb Nb O O Nb W O O O O W O O O O O O O O O O O O O W Nb", "tags": "010100010111011111010101011000001110111100011011101101011010000110011010122222112222222112211212121211111112222112212221112122121212211111221111111111111111111111111111111111", "positions_angstrom": [[0.085, 1.847, 6.152], [0.928, 7.958, 9.012], [5.733, 1.923, 8.815], [1.289, 2.863, 11.119], [9.48, 2.924, 5.521], [9.494, 8.159, 6.092], [8.336, 3.964, 6.148], [10.032, 8.576, 11.443], [6.788, 7.422, 5.862], [2.901, 2.837, 11.16], [6.873, 1.868, 10.037], [3.231, 10.573, 12.591], [6.843, 3.628, 5.573], [2.618, 7.038, 11.531], [3.991, 7.838, 11.231], [3.386, 3.922, 12.309], [7.57, 0.559, 13.504], [9.323, 10.03, 15.176], [8.656, 5.58, 6.044], [4.018, 8.302, 15.205], [0.212, 9.227, 6.443], [0.087, 3.948, 11.074], [4.4, 2.756, 8.42], [9.162, 3.855, 11.878], [8.275, 7.118, 6.524], [8.876, 6.713, 9.418], [0.786, 8.732, 10.434], [4.267, 8.167, 5.081], [3.259, 9.254, 5.831], [3.869, 7.798, 8.199], [1.657, 8.867, 5.72], [5.261, 3.991, 5.834], [5.678, 3.568, 17.217], [8.131, 5.377, 9.898], [0.22, 7.721, 12.666], [4.216, 2.88, 5.209], [3.775, 9.358, 11.689], [7.651, 10.173, 12.152], [6.578, 7.131, 12.719], [3.601, 3.23, 9.748], [1.594, 2.156, 5.603], [10.28, 0.24, 5.956], [2.362, 7.375, 8.627], [4.547, 7.859, 9.684], [1.746, 10.305, 13.204], [8.092, 7.309, 8.144], [8.366, 1.702, 9.397], [3.332, 1.364, 11.622], [6.814, 3.3, 10.869], [3.715, 9.208, 7.402], [7.808, 4.553, 11.267], [8.881, 7.718, 10.68], [5.203, 6.975, 5.76], [7.271, 5.73, 12.251], [8.313, 3.641, 7.728], [7.078, 8.652, 12.382], [7.837, 10.632, 15.057], [0.012, 2.103, 7.754], [10.433, 6.67, 8.935], [4.516, 6.73, 7.2], [3.172, 1.799, 5.88], [5.078, 5.465, 5.134], [3.427, 1.845, 7.491], [0.682, 5.401, 11.461], [10.126, 3.784, 9.543], [3.462, 0.288, 5.324], [4.916, 3.97, 7.447], [4.525, 9.359, 17.433], [6.834, 0.539, 11.014], [9.313, 2.744, 8.622], [1.343, 6.546, 12.39], [0.502, 9.185, 8.062], [8.919, 8.243, 19.316], [5.114, 4.534, 23.2], [2.637, 2.779, 24.958], [5.446, 6.284, 25.012], [10.696, 2.777, 25.012], [2.637, 6.281, 24.958], [3.32, 8.152, 19.196], [5.309, 6.252, 19.488], [4.003, 9.781, 23.485], [7.886, 9.782, 24.956], [6.591, 8.03, 24.586], [1.34, 4.526, 24.587], [5.114, 1.032, 23.201], [2.586, 8.032, 22.999], [1.339, 8.028, 24.586], [2.567, 10.292, 16.07], [9.053, 0.7, 19.333], [1.342, 1.027, 24.587], [9.254, 9.78, 23.484], [6.664, 2.817, 21.048], [10.494, 3.74, 17.674], [10.366, 1.028, 23.2], [10.176, 6.471, 19.663], [7.836, 8.027, 22.999], [7.717, 1.463, 16.074], [2.637, 9.779, 24.958], [8.94, 6.44, 21.326], [7.888, 6.283, 24.959], [6.097, 8.086, 19.372], [0.681, 1.508, 18.274], [2.733, 4.455, 20.766], [11.066, 8.21, 20.535], [6.718, 4.992, 19.171], [7.496, 8.126, 20.917], [7.61, 4.586, 20.851], [4.003, 6.283, 23.485], [6.589, 1.03, 24.587], [5.445, 9.78, 25.011], [7.884, 2.779, 24.956], [2.641, 8.508, 17.214], [0.85, 10.111, 14.944], [10.697, 6.278, 25.009], [2.586, 4.53, 23.002], [0.763, 9.363, 18.211], [9.253, 2.777, 23.486], [9.253, 6.278, 23.484], [5.443, 2.784, 25.013], [8.935, 9.73, 21.365], [9.209, 2.519, 21.204], [0.675, 1.593, 15.567], [10.364, 4.526, 23.201], [3.706, 2.788, 21.383], [4.003, 2.782, 23.484], [7.836, 1.03, 23.0], [1.391, 5.948, 20.541], [6.588, 4.532, 24.588], [3.774, 4.573, 16.995], [7.834, 4.532, 23.002], [3.817, 6.27, 21.289], [2.586, 1.032, 23.0], [10.364, 8.029, 23.197], [4.86, 9.808, 19.458], [1.137, 3.258, 13.621], [6.439, 6.326, 21.236], [2.56, 1.184, 20.833], [3.737, 4.885, 19.05], [5.115, 8.032, 23.198], [10.696, 9.778, 25.011], [7.533, 1.086, 20.864], [5.378, 6.261, 17.259], [2.474, 7.826, 20.948], [6.341, 9.947, 21.005], [2.587, 4.058, 14.007], [5.198, 1.269, 16.505], [2.896, 6.543, 16.868], [3.517, 0.751, 19.251], [4.642, 10.293, 15.64], [0.701, 6.285, 15.937], [10.717, 6.518, 17.748], [3.432, 2.909, 15.042], [10.002, 2.698, 19.424], [6.693, 2.127, 17.486], [3.567, 9.698, 21.301], [9.745, 5.921, 15.124], [8.128, 2.763, 18.399], [6.291, 0.938, 18.859], [1.214, 2.624, 16.932], [1.828, 5.96, 13.845], [6.54, 6.994, 14.348], [4.255, 0.283, 13.84], [1.316, 2.991, 20.302], [1.11, 8.207, 15.674], [1.739, 4.454, 15.977], [0.815, 10.706, 20.647], [9.262, 9.936, 11.864], [4.252, 5.274, 14.968], [6.525, 9.73, 15.445], [9.45, 4.548, 19.763], [2.874, 2.831, 17.595], [5.074, 7.066, 12.142], [10.192, 9.705, 19.61], [5.077, 6.83, 15.517]]}, "run_times": ["melt and quench of 2 cells with the learned potential PET-MAD, 64 runs (174 atoms): 2,181 to 5,642 s each on 4 vCPUs (AMD EPYC, Intel Xeon).", "r²SCAN relaxation, 128 runs (174 atoms): 111 to 949 s each on 16 vCPUs (AMD EPYC, Intel Xeon).", "HSE06 single point, 4 runs (174 atoms): 442 to 530 s each on 16 vCPUs (AMD EPYC)."]}